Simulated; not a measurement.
{"formula": "NiAsS", "space_group": "Pmn2_1", "property": "relaxed structure and formation energy", "method": {"name": "r²SCAN", "program": "dft", "known_error": "On magnetic metals in our tests, it missed measured formation enthalpies by 0.08 eV per atom and volumes by 2% on average. Its competing phases and elements may have used any of our builds. Put on one zero, their energies agreed within 0.13 meV per atom in nine of ten, but about one magnetic run in fifty ended in another state."}, "notes": ["A learned potential took the relaxation's first steps, and DFT finished it. No distortion of lower symmetry was looked for, except any that an order of spins or orbitals brings, so the crystal may be unstable against one.", "The hull is built from a list of measured and predicted phases of these elements, in the same method. Most of those were relaxed by a learned potential and then loosely by DFT, which in a few left the potential's cell as it was.", "In our tests the cohesive energies of 22 transition metals missed by 0.4 eV per atom on average, and a compound carries its elements' errors in proportion.", "The states at the Fermi level are averaged over about 0.1 eV.", "r²SCAN can give a metal moments that are too large, or that the real one lacks, and can choose the wrong order."], "values": {"formation_energy_eV_per_atom": -0.38, "energy_above_hull_meV_per_atom": 0, "cohesive_energy_eV_per_atom": 3.87, "band_gap_eV": 0.0, "states_at_fermi_level_per_eV_per_atom": 0.46, "unenhanced_sommerfeld_coefficient_mJ_per_K2_per_mol_of_atoms": 1.09, "density_g_per_cm3": 5.81, "volume_Å3_per_atom": 15.77, "magnetic_order": "ferromagnetic", "kind_of_order_is_decided_in_this_method": true, "net_moment_μB_per_formula_unit": 0.63, "dimensions_of_bonding": 3, "is_polar": true, "nearest_neighbours_Å": {"Ni–S": 2.3, "As–S": 2.31}, "neighbours": {"Ni": "3 S (1 at 2.30 and 2 at 2.37 Å) and 3 As (1 at 2.37 and 2 at 2.39 Å) [NiS₃As₃ octahedron, angles 83 to 97°]", "As": "1 S at 2.31 Å and 3 Ni (1 at 2.37 and 2 at 2.39 Å)", "S": "3 Ni (1 at 2.30 and 2 at 2.37 Å) and 1 As at 2.31 Å"}, "shortest_distances_of_other_pairs_Å": {"Ni–Ni": 3.56}, "lowest_mixture_of_other_formulas": [{"formula": "Ni3S4", "space_group": "Fd-3m", "share_of_atoms": 0.467, "formation_energy_eV_per_atom": -0.484, "structure_is_from": "the Materials Project"}, {"formula": "NiAs2", "space_group": "Pnnm", "share_of_atoms": 0.4, "formation_energy_eV_per_atom": -0.28, "structure_is_from": "the Materials Project"}, {"formula": "As4S4", "space_group": "P2_1/c", "share_of_atoms": 0.133, "formation_energy_eV_per_atom": -0.169, "structure_is_from": "the Materials Project"}], "energy_above_that_mixture_meV_per_atom": -20}, "measured": ["Measured on NiAsS (gersdorffite): density 5.964 g/cm³ (299 K, X-ray cell volume).", "Measured on NiAsS (gersdorffite, P213): density 5.964 g/cm³ (299 K, X-ray diffraction).", "Measured on NiAsS (gersdorffite, P213): density 5.9 g/cm³ (average for mineral).", "Measured on NiAsS (P213): volume 15.34 Å³/atom (diffraction).", "Measured on NiAsS (P213): volume 15.28 Å³/atom (diffraction)."], "structure": {"cell": {"a": 3.556, "b": 4.699, "c": 5.663}, "sites": [["Ni", "2a", 0, 0.2404, 0], ["As", "2a", 0, 0.4527, 0.3803], ["S", "2a", 0, 0.0577, 0.6228]], "relaxed_in": "r²SCAN", "before_relaxation": {"source": "a calculated one from the Alexandria database", "space_group": "Pmn2_1", "cell": {"a": 3.6, "b": 4.699, "c": 5.658}, "sites": [["Ni", "2a", 0, 0.2375, 0], ["As", "2a", 0, 0.4568, 0.3791], ["S", "2a", 0, 0.0526, 0.6254]]}}, "notes_on_the_results": {"notes": ["Through its 3 S, Ni shares corners with 6 Ni (Ni–S–Ni 97 to 120°). That count leaves out As.", "The formation energy is relative to ferromagnetic fcc Ni, black As (not its usual form) and orthorhombic S₈.", "Another structure of this formula, a measured one (COD 9012258) in space group P2_13, lies 1 meV per atom below the crystal, which counts as a tie, and its volume is about 3% smaller.", "The relaxed crystal is itself among the listed phases, one built by analogy."]}, "run_times": {"relaxation_and_ground_state": ["The learned potential PET-OMat, first guess at the structure, which DFT may not use (6 atoms): 9 s on 4 vCPUs (AMD EPYC).", "r²SCAN single point, 11 runs: from 10 s (6 atoms, 350 k-points, light settings) to 54 s (6 atoms, 924 k-points, spin-polarised) on 4 vCPUs, summing to 4.0 min.", "r²SCAN single point, 9 runs (spin-polarised): from 12 s (12 atoms, 160 k-points, light settings) to 28 s (24 atoms, 126 k-points, light settings) on 16 vCPUs (AMD EPYC), summing to 2.5 min.", "r²SCAN relaxation, 5 runs (spin-polarised): from 17 s (6 atoms, 400 k-points, 7 steps) to 80 s (12 atoms, 504 k-points, 6 steps) on 16 vCPUs (AMD EPYC), summing to 3.7 min.", "r²SCAN relaxation (6 atoms, 400 k-points, 6 steps): 26 s on 4 vCPUs (AMD EPYC).", "r²SCAN single point (6 atoms, 350 k-points, spin-polarised, light settings): 5.6 min on 4 vCPUs (Intel Xeon).", "r²SCAN single point with band energies (6 atoms, 1,008 k-points, bands at 370 k-points, spin-polarised): 28 s on 16 vCPUs (AMD EPYC).", "Together these used 2.4 vCPU-hours."]}}